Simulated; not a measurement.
{"formula": "CrTe2", "space_group": "Cmce", "property": "electric field gradients and quadrupole couplings", "method": {"name": "r²SCAN+rVV10", "program": "dft", "known_error": "In our tests on 74 crystals, none a known magnet or with a U, 83 quadrupole couplings lay typically 10% from the measured ones, but small ones can be far off, and in four salts with nearly degenerate d orbitals Fe's Mössbauer splittings were mostly 1.6 to 3 times too large."}, "notes": ["The gradients are for atoms at rest. Vzz is the tensor's principal value of largest size. A coupling is the size of eQVzz/h, for the isotope's tabulated quadrupole moment Q (Stone, IAEA, INDC(NDS)-0833, 2021).", "Spin–orbit coupling is left out, which can move the gradients at and beside Te. In our tests it moved some heavy elements' by next to nothing, and Bi's in Bi₂Se₃ by over half.", "The gradients are those of the magnetic state, whose order, uneven filling of the orbitals or slight distortion can give a site a gradient or an asymmetry that the structure's symmetry forbids. Where it makes a site's atoms differ, the largest is given. An NQR line leaves out the hyperfine field of that order, which would split it.", "The remaining notes are on the crystal's structure and ground state.", "r²SCAN+rVV10 can give a metal moments that are too large, or that the real one lacks, and can choose the wrong order.", "r²SCAN's large moments on Cr made several metals' volumes over 5% too large in our tests."], "caution": "Some of these results are doubtful; see the notes after them.", "values": {"sites": {"Cr": {"Vzz_1e21_V_per_m2": -0.42, "asymmetry": 0.78, "Vzz_axis": "at 48° to its shortest bond (to Te)", "isotope": "53Cr", "quadrupole_coupling_size_MHz": 1.51, "highest_NQR_line_MHz": 0.827}, "Te": {"Vzz_1e21_V_per_m2": -5.83, "asymmetry": 0.01}}}, "structure": {"cell": {"a": 3.831, "b": 6.601, "c": 12.615}, "sites": [["Cr", "4a", 0, 0, 0], ["Te", "8f", 0, 0.1663, 0.3769]], "relaxed_in": "r²SCAN+rVV10", "starting_structure": "a calculated one from the Alexandria database"}, "ground_state": {"method": "r²SCAN+rVV10", "program": "dft", "energy_above_hull_meV_per_atom": 33, "magnetic_order": "ferromagnetic", "kind_of_order_is_decided_in_this_method": false}, "notes_on_the_results": {"notes": ["By Löwdin's projections, Cr's d orbitals hold 4.96 electrons, and dxy + dx²−y² − (dxz + dyz)/2 − dz² is +0.02, with z along the axis of Vzz. These counts move charge from anions to cations, so they compare only between sites with like neighbours, and to about 0.03 electron. A positive imbalance makes Vzz more positive, but uneven p orbitals, which aren't counted, often outweigh it.", "At Te, a coarser mesh of k-points may change the gradient by up to a quarter, or by 0.04 × 10²¹ V/m² where it is small.", "The remaining notes are on the crystal's structure and ground state.", "Another structure of this formula, one from the Materials Project in space group P-3m1, lies 15 meV per atom below the crystal.", "The magnetic order is undecided, since the lowest states are too close to rank with confidence."]}, "run_times": {"this_property": ["r²SCAN+rVV10 single point with electric field gradients, 2 runs (6 atoms, spin-polarised): 36 s (1,200 k-points) and 60 s (2,560 k-points) on 16 vCPUs (AMD EPYC).", "r²SCAN+rVV10 single point (6 atoms, 540 k-points, spin-polarised): 24 s on 16 vCPUs (AMD EPYC).", "Together these used 32 vCPU-minutes."]}}